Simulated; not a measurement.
{"formula": "V", "space_group": "Fddd", "property": "optical response and colour of a metal", "method": {"name": "r²SCAN", "program": "dft", "known_error": "In our tests on 21 metals, its reflectance near 633 nm missed the measured one by 4 percentage points in the median, but by 19 to 28 in copper, TiN and AuAl₂, and in an earlier test by 38 in VN."}, "notes": ["The spectrum is that of independent particles, without local fields or spin–orbit coupling. The free electrons' damping isn't calculated, but taken as 0.1 eV. The transitions between bands are smeared by 0.1 eV, and their lifetimes, which would smooth peaks and dips, are left out.", "A reflectance is a flat surface's at normal incidence, and the colour is that of its mirror reflection in daylight. They and ε are means over polarisations. The film is free-standing and has that mean ε, and the sunlight is AM1.5G. The sphere is far smaller than the wavelength, and a value for a range is a mean over photon energy. The dip is the lowest clear local minimum from 390 to 750 nm, and its place is only rough.", "The lowest plasmon is taken as the first energy at which ε₁ rises through zero with an ε₂ under 2, or under 5 if that zero is sharp. The strongest peak of energy loss can lie far higher. Over 8 eV ε₁ often grazes zero, so the plasmon can be many eV wide, and another zero could have counted. Its energy hasn't been tested against measurement."], "structure": {"origin_choice": 2, "cell": {"a": 2.414, "b": 4.984, "c": 8.924}, "sites": [["V", "8a", 0.125, 0.125, 0.125]], "relaxed_in": "r²SCAN", "starting_structure": "a calculated one from the Alexandria database"}, "values": {"unscreened_plasma_energy_of_free_electrons_eV": 6.7, "least_unscreened_plasma_energy_over_polarisations_eV": 5.59, "polarisation_of_plasmon_and_onset": "along a", "lowest_plasmon_eV": 11.84, "interband_onset_eV": null, "reflectance_percent": {"450 nm": 59, "550 nm": 59, "633 nm": 61, "650 nm": 62}, "permittivity_at_633_nm": {"ε1": -3.5, "ε2": 28}, "dip_in_reflectance": {"wavelength_nm": 420, "reflectance_percent": 57}, "interband_ε2": {"0.5 eV": 49, "0.75 eV": 40, "1 eV": 34, "1.25 eV": 32, "1.5 eV": 28, "2 eV": 27, "3 eV": 23, "5 eV": 9.0}, "plasmonic_quality_−ε1/ε2_at_633_nm": 0.12, "colour_CIELAB": {"L*": 81, "a*": 1, "b*": 0, "C*": 1}, "sunlight_absorbed_by_an_opaque_piece_percent": 35, "daylight_through_a_10_nm_film_percent": 16, "width_of_hyperbolic_range_eV": 0.0, "absorption_of_a_small_sphere_in_water_um2_per_um3": {"400 to 700 nm": 10, "700 to 1350 nm": 4.1}, "mean_interband_ε2_from_800_to_2500_nm": 36}, "measured": ["Measured on V (Im-3m): plasma energy 5.29 eV (from infrared Drude fit, optical).", "Measured on V (Im-3m): plasma energy 4.9 eV (295 K, Drude fit).", "Measured on V (Im-3m): plasma energy 5.2 eV."], "ground_state": {"method": "r²SCAN", "program": "dft", "energy_above_hull_meV_per_atom": 96, "magnetic_order": "none"}, "notes_on_the_results": {"notes": ["The free electrons' plasma energy is 6.70 eV (8.1 along a, 6.1 along b and 5.6 along c). The plasmon is given for light polarised along a, where the crystal conducts best. That polarisation's ε₁ first rises through zero at 1.58 eV, but with an ε₂ of 29 that is too damped to count as a plasmon. The lowest zero that is sharp, or has little loss, is the plasmon at 11.84 eV.", "Up to 8 eV, the mean ε₂ of the transitions between bands has a local peak of 5.6 at 7.4 eV. For light polarised along a, the ε₂ of the transitions between bands is already over 1 at 0.3 eV, the lowest energy that is looked at, so no onset is given. A clear window, in which it stays under 1 just above the plasmon, is looked for only where the plasmon lies under 5 eV.", "The absorption of a small sphere of it in water has no strong, clear peak between 0.5 and 5 eV, but rises to 39 μm² per μm³ by 5 eV. The sphere's plasmon needs ε₁ near −3.5 and a small ε₂.", "From 3.12 eV to 3.69 eV, ε₁ is negative for one polarisation and positive for another, and that is the widest of several such stretches. But to count as hyperbolic it has to be larger in size than ε₂ in both, and no such range is 0.05 eV wide. Within that stretch it comes nearest at 3.44 eV, where ε is 3.2 + 25i along a, −5.8 + 21i along b and −6.7 + 20i along c.", "The remaining notes are on the crystal's structure and ground state.", "The crystal lies 96 meV per atom above another structure of this formula, a measured one (COD 4302557) in space group Im-3m."]}, "run_times": {"this_property": ["r²SCAN single point with independent-particle optics (2 atoms, 2,560 k-points, 1,280-point k-mesh for the optics, 34 bands, k·p interpolation between the k-points): 21 s on 4 vCPUs (AMD EPYC)."]}}